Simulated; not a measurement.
{"property": "adsorption energy", "adsorbate": "BCl3", "adsorbate_name": "boron trichloride", "adsorbate_formula": "BCl3", "surface": "bare Pt(111)", "series": ["Adsorption of chlorinating gases on bare Pt(111), changing the gas", "Adsorption of BCl3 on the close-packed faces of bare metals, changing the metal"], "definition": "The energy of the slab with one adsorbate, less those of the relaxed clean slab and the free adsorbate, so that a negative one means binding. It has no zero-point, thermal or spin–orbit term.", "method": "Plane-wave PAW DFT, with a dipole correction and Gaussian smearing of 0.2 eV, extrapolated to none. r²SCAN+rVV10 relaxed the slabs at a cutoff of 570 eV with a Γ-centred 3×3 mesh. rev-vdW-DF2 and vdW-DF2 each relaxed the lowest structure and its references again, with no search of its own (so a looser form may be lower in it) and with the slab scaled to its own lattice, at 510 eV (570 for vdW-DF2). The free adsorbate is in a box, at Γ with 0.01 eV of smearing. The DFT code's cutoffs are the middle of a smooth edge, and its single points have its search for lower electronic states. The slab's runs have no spin.", "slab": "The slab was cut from the bulk crystal, with 4 atomic layers. The lowest 2 are held at the bulk's places. Its cell has 64 Pt, and one adsorbate on one side, which is 0.94 per nm².", "search": "The learned potential PET-MAD with D3 and another learned potential proposed poses from 208 starts and 48 further moves. DFT took a few steps in 10 trials, and went on to relax 3. The search was for the whole molecule, and didn't look for its reactions, whose products may lie much lower. Starts were put in contact, so a barrier may lie between the gas and a structure here.", "known_errors": "Against 16 measured energies of NH₃ and small organic molecules on Cu, Ag, Au and Pt, r²SCAN+rVV10 failed our check. It missed them by 0.22 eV on average (31% of their mean), always binding too strongly, and changes between like cases by 0.22 eV (42%). The other methods' errors in the energies were 11% in rev-vdW-DF2, 34% in vdW-DF2 and 55% in RPBE (4 cases). None of those adsorbates had B or Cl. Against the RPA on its own structures, on Cu, Ru, Mo and TiN, r²SCAN+rVV10 bound molecules more strongly by 0.42 eV on average (44%, in 38 cases), and atoms and radicals by 0.45 eV (12%, in 17). rev-vdW-DF2 did so by 21% and 13%. In 70 random cases, two searches that were at least as thorough as this one differed by over 0.05 eV in five (by up to 1.2 eV, or about 50%), and in a sixth only one of them found a minimum with the molecule whole. So a lower structure is missed in a few per cent or more. In 25 cases, 1.3 to 2 times the area moved the energy by 0.02 eV on average (1%), and 0.19 at most. On ten metallic faces two more held layers moved CO's and O's energies by 0.06 eV on average (2%), and by 0.13 at most.", "notes": ["The energies here count from the unsheared slab, with the crystal's own stacking."], "adsorption_energy_eV": {"r²SCAN+rVV10": -1.25, "rev-vdW-DF2": -0.97, "vdW-DF2": -0.36}, "agreement": "The 3 functionals agree on the sign. They span 0.89 eV, or 71% of r²SCAN+rVV10's value.", "log10_of_the_desorption_rate_per_s": {"about": "Only an estimate, which takes the binding energy for the barrier. Its prefactor of 1e16 per second is assumed, and could be off by two or three powers of ten. Each 0.1 eV of error in the energy is about another, and r²SCAN+rVV10 mostly binds too strongly, so the true rate is probably higher, and may lie outside the range. A reaction may come first.", "150 °C": {"r²SCAN+rVV10": 1, "range_over_the_functionals": [1, 12]}, "300 °C": {"r²SCAN+rVV10": 5, "range_over_the_functionals": [5, 13]}}, "in_r²SCAN+rVV10": {"geometry": {"about": "A bond here is a distance within 0.4 Å of the sum of two covalent radii, or 0.3 Å with H.", "binding": "Its B is bonded to 1 Pt of the surface; 2 of its Cl are each bonded to 1 Pt of the surface.", "bonds_to_the_surface": {"adsorbate B (which had bonds to 3 Cl) to surface Pt": {"ang": [2.08], "bond_index_ICOBI": [0.7]}, "adsorbate Cl (which had bonds to 1 B) to surface Pt": {"ang": [2.44, 2.44], "bond_index_ICOBI": [0.26, 0.26]}}, "height_of_its_lowest_B_over_the_outermost_Pt_ang": 2.14, "its_most_changed_bonds_free_and_adsorbed_ang": {"B–Cl": [[1.739, 1.928], [1.739, 1.928], [1.739, 1.783]]}, "angles_free_and_adsorbed_deg": {"at its bonded B": [[120.0, 120.0, 120.0], [102.6, 111.8, 111.9]]}, "largest_move_in_the_slab_but_for_H_ang": {"Pt": 0.19}, "shortest_distance_to_its_periodic_images_ang": 8.09}, "parts_of_the_energy_eV": {"straining_the_slab": 0.18, "straining_the_adsorbate": 1.93, "joining_the_two_in_those_shapes": -3.36}, "rVV10's_term_within_the_whole_eV": -0.53, "bader_charges_e": {"net_on_the_adsorbate's_atoms": -0.05, "at_its_closest_bonds_before_and_after": {"adsorbate B (which had bonds to 3 Cl)": [2.12, 1.68], "adsorbate Cl (which had bonds to 1 B)": [-0.71, -0.52], "surface Pt": [-0.05, -0.21]}}, "dipole_of_the_free_adsorbate_debye": 0.0, "work_function_clean_and_covered_eV": [5.82, 5.77], "d_band_centre_of_the_clean_site_from_the_fermi_level_eV": {"Pt": -2.36}, "vibrations": {"about": "Harmonic and unscaled. The slab is fixed but for atoms bonded to the adsorbate (unless 6.5 or more times as heavy as their partner), so some modes are partly the slab's. The zero-point change is with all of it fixed. The adsorbed list has only modes with over 12% of their kinetic energy on the adsorbate. Modes against the surface are rough, and those under 100 cm⁻¹ aren't listed.", "free_per_cm": [956, 953, 471, 455, 254, 254], "adsorbed_per_cm": [780, 524, 489, 331, 240, 226, 210, 184, 123, 114, 112, 106], "change_of_zero_point_energy_on_adsorption_eV": 0.0}, "other_relaxed_structures": [{"binding": "Its B is bonded to 1 Pt of the surface; 2 of its Cl are each bonded to 1 Pt of the surface.", "closest_bonds": ["adsorbate B (which had bonds to 3 Cl) to surface Pt, 2.06 Å", "adsorbate Cl (which had bonds to 1 B) to surface Pt, 2.52 Å"], "energy_from_the_same_zero_eV": -1.21}, {"binding": "No atom of it is within bonding distance of the surface, and it has no ordinary hydrogen bond.", "energy_from_the_same_zero_eV": -0.65}], "structure": {"about": "In Å, from the slab's nearest atom, with z along the outward normal.", "cell_ang": [[11.102, 0.0, 0.0], [-5.551, 9.615, 0.0], [0.0, 0.0, 28.0]], "adsorbate": ["B -0.54 0.31 1.99", "Cl 0.63 -0.36 3.15", "Cl -0.80 2.20 2.25", "Cl -2.31 -0.41 2.25"], "nearest_atoms_of_the_slab": ["Pt 0.00 0.00 0.00", "Pt -2.81 -0.04 -0.11", "Pt -1.38 2.45 -0.11", "Pt -1.35 -2.46 -0.20", "Pt 1.46 2.40 -0.20", "Pt -4.16 -2.44 -0.19", "Pt 0.03 4.83 -0.19", "Pt 2.79 -0.01 -0.15", "Pt 1.40 -2.41 -0.15", "Pt -5.57 -0.02 -0.16"]}}, "as_the_other_functionals_relaxed_it": {"rev-vdW-DF2": {"lattice_longer_by_percent": 0.7, "bond_from_its_B_to_Pt_ang": 2.1}, "vdW-DF2": {"lattice_longer_by_percent": 4.9, "bond_from_its_B_to_Pt_ang": 2.15}}, "orbital_levels_from_the_vacuum_eV": {"about": "An empty level within 1.2 eV of the vacuum is left out.", "r²SCAN+rVV10": {"free_adsorbate": {"highest_filled": -8.0, "lowest_empty": -2.4}}}, "runs_below": "They are those on the slab with its adsorbate, and any that ran out of memory. The references' had like inputs, and are left out with their warnings. The first steps were stopped after six on purpose, which the DFT code can call a failure.", "run_times": ["relaxations with a learned potential, and not DFT (68 atoms): 11 s on one shared H100.", "search for poses with the learned potential PET-MAD-S 1.6.0 and D3 (68 atoms): 796 s on 16 vCPUs (AMD EPYC).", "r²SCAN+rVV10 first steps from several poses in the DFT code, 3 runs (68 atoms): 778 to 2,496 s each on 8 vCPUs (AMD EPYC, Intel Xeon).", "r²SCAN+rVV10 forces at displaced structures, for vibrations, in the DFT code (68 atoms): 6,376 s on 8 vCPUs (AMD EPYC).", "r²SCAN+rVV10 single point, 3 runs (68 atoms): 419 to 1,077 s each on 8 vCPUs (AMD EPYC).", "rev-vdW-DF2 relaxation (68 atoms): 318 s on 8 vCPUs (AMD EPYC).", "rev-vdW-DF2 single point (68 atoms): 109 s on 8 vCPUs (AMD EPYC).", "vdW-DF2 relaxation (68 atoms): 459 s on 8 vCPUs (AMD EPYC).", "vdW-DF2 single point (68 atoms): 96 s on 16 vCPUs (AMD EPYC)."]}